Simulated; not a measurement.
{"formula": "GdSi", "space_group": "Pnma", "property": "relaxed structure and ground state", "method": {"name": "rVV10", "program": "VASP 6.6.1", "in_general": "The crystal is relaxed with density functional theory in VASP, a plane-wave PAW code, using rVV10, a nonlocal van der Waals functional, with spin. DFT starts from a learned potential's guess (PET-MAD or PET-OMat) where that lies near the starting structure, and from the starting structure too where the guess goes far. A few collinear magnetic orders are tried wherever a moment survives, and the relaxation keeps the starting symmetry unless such an order lowers it. All this is at 0 K, for perfectly ordered crystals, without zero-point energy, spin–orbit coupling or a Hubbard U. VASP gives the energies, forces and stresses, and our own optimiser moves the atoms and the cell, with the stress corrected for the finite cutoff."}, "structure": {"cell": {"a": 8.051, "b": 3.879, "c": 5.775}, "sites": [["Gd", "4c", 0.1788, 0.25, 0.1137], ["Si", "4c", 0.0376, 0.25, 0.6264]], "relaxed_in": "rVV10", "starting_structure": "a measured one from the Crystallography Open Database", "before_relaxation": {"space_group": "Pnma", "cell": {"a": 7.973, "b": 3.858, "c": 5.753}, "sites": [["Gd", "4c", 0.1791, 0.25, 0.1143], ["Si", "4c", 0.0371, 0.25, 0.6269]]}}, "values": {"volume_Å3_per_atom": 22.54, "density_g_per_cm3": 6.83, "formation_energy_eV_per_atom": -0.725, "band_gap_eV": 0.0, "magnetic_order": "antiferromagnetic", "net_spin_moment_μB_per_formula_unit": 0.0, "largest_atomic_spin_moment_μB": 7.04}, "measured": ["Measured at an unlisted temperature: a = 7.973 Å, b = 3.858 Å and c = 5.753 Å (Nagaki and Simon, Acta Crystallographica C, 1990; COD 9007791). The relaxed volume is 1.9% larger. In the measured cell, the relaxed fractional coordinates put every atom within 0.01 Å of its measured place."], "notes_on_the_results": {"notes": ["Relaxed GdSi: space group Pnma, 8 atoms in the primitive cell, 22.54 Å³ per atom, 6.83 g/cm³", "Neighbours: Gd has 7 Si at 3.00 to 3.20 Å and 6 Gd (4 at 3.66 and 2 at 3.71 Å). Si has 2 Si at 2.50 Å (102° apart) and 7 Gd at 3.00 to 3.20 Å.", "Formation energy: −0.725 eV per atom, from hcp Gd (space group P6_3/mmc, antiferromagnetic in rVV10, unlike the real metal) and Si (space group Fd-3m).", "Magnetism: antiferromagnetic, with no net moment. Spins are opposed in half of the Gd–Gd pairs at 3.66 Å and in half at 3.71 Å. The moments within atomic spheres, whose radii are about 0.4 of each atom's shortest bond and so grow with it, are Gd ±7.04 μB.", "This is the lowest state found from 13 collinear starts. On the structure relaxed from parallel spins, rougher runs with fewer k-points give the states these energies in meV per Gd, by the share of Gd–Gd pairs that are opposed: this order (half at 3.65 Å, half at 3.73 Å, all at 4.31 Å and none at 5.77 Å), −6.6; half at 3.65 Å, half at 3.73 Å, none at 4.31 Å and none at 5.77 Å, −4.5; half at 3.65 Å, half at 3.73 Å, all at 4.31 Å and all at 5.77 Å, −1.1; half at 3.65 Å, none at 3.73 Å, half at 4.31 Å and all at 5.77 Å, −0.6; parallel, 0; all at 3.65 Å, none at 3.73 Å, all at 4.31 Å and none at 5.77 Å, +13.3. With each relaxed and with the full k-points, this state lies 6.4 meV per Gd below parallel spins. The list leaves out further states, from +0.3 up.", "Band gap (rVV10): none, so it is a metal. The density of states at the Fermi level, averaged over about 0.1 eV, is 0.46 per eV per atom."]}, "run_times": {"this_calculation": ["VASP, rVV10 single point, 11 runs (8 atoms, spin-polarised): from 62 s to 3.1 min (both of those: 140 k-points, light settings) on 16 vCPUs (AMD EPYC), summing to 24 min.", "VASP, rVV10 single point, 10 runs (16 atoms, spin-polarised): from 4.1 min (72 k-points, light settings) to 15 min (75 k-points, light settings) on 32 vCPUs, summing to 81 min.", "The learned potential PET-OMat, finite-difference Hessian to precondition DFT's relaxation, 2 runs: 8 s (8 atoms) and 9 s (16 atoms) on 4 vCPUs (Intel Xeon).", "VASP, rVV10 relaxation (8 atoms, 108 k-points, spin-polarised, 3 steps): 4.5 min on 16 vCPUs (AMD EPYC).", "VASP, rVV10 relaxation (16 atoms, 54 k-points, spin-polarised, 4 steps): 12 min on 32 vCPUs (Intel Xeon).", "VASP, rVV10 single point with band energies (16 atoms, 128 k-points, bands at 127 k-points, spin-polarised): 17 min on 32 vCPUs (Intel Xeon).", "Together these used 66 vCPU-hours."]}}